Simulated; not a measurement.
{"formula": "Cu2MgSiSe4", "space_group": "I-42m", "property": "surface energy and band edges", "of": {"face": "(1 0 5)", "terminations": ["Cu, with Se at 0.77 Å and Mg at 1.52 Å beneath it as cut", "Se, with Cu at 0.33 Å, Si at 0.84 Å, Se at 1.11 Å and Se at 1.68 Å beneath it as cut"]}, "method": {"name": "r²SCAN on a slab, with HSE06 for the band edges that are marked so", "program": "dft", "known_error": "In our tests on ten faces, ionisation energies were on average 0.4 eV off in HSE06 and 0.8 in r²SCAN, and up to 1.1 and 1.7 too low (MgO), and seven faces' affinities 0.3 and 0.4 eV off on average, and up to 0.9 and 1.2; the surface energy is untested."}, "notes": ["The band edges are the crystal's own, and leave out the face's states in the gap, which either side may hold.", "The cut isn't flat, but goes round some atoms.", "The cut breaks 9.3 Cu–Se (2.41 Å), 1.2 Mg–Se (2.59 Å) and 1.2 Si–Se (2.30 Å) bonds per nm², for the two new faces together.", "The slab's two sides differ, so its energy and stress are their means, and any pair of numbers is in the order of the terminations.", "The slab is bare and stoichiometric. A learned potential (PET-OMat) chose its cut and starting positions, from which r²SCAN relaxed it, with its middle held. A reconstruction may have been missed.", "The remaining notes are on the crystal's structure and ground state.", "r²SCAN puts Cu's and Ag's filled d levels too high, so such a compound's gap is typically 0.6 to 1.1 eV too narrow, and can close."], "caution": "Some of these results are doubtful; see the notes after them.", "values": {"mean_surface_energy_J_per_m2": 0.44, "ionisation_energy_eV": [5.04, 5.1], "electron_affinity_eV": [3.8, 3.86], "ionisation_energy_hse06_eV": [5.66, 5.66], "electron_affinity_hse06_eV": [3.65, 3.66], "empty_surface_states_below_conduction_bottom_eV": 0.37, "mean_tensile_surface_stress_averaged_over_directions_N_per_m": 0.2, "outer_atoms_move_out_from_slab_middle_A": [{"Cu": -1.1}, {"Se": -0.2}]}, "structure": {"cell": {"a": 5.681, "c": 10.869}, "sites": [["Cu", "4d", 0, 0.5, 0.25], ["Mg", "2a", 0, 0, 0], ["Si", "2b", 0, 0, 0.5], ["Se", "8i", 0.228, 0.228, 0.3718]], "relaxed_in": "r²SCAN", "starting_structure": "a calculated one from the Open Quantum Materials Database", "slab": {"atoms": 72, "thickness_A": 18.3, "surface_cell": {"a": 5.68, "b": 15.47, "gamma": 100.6}}}, "ground_state": {"method": "r²SCAN", "program": "dft", "energy_above_hull_meV_per_atom": 15, "magnetic_order": "none"}, "notes_on_the_results": {"notes": ["Relaxing moves Cu atoms by up to 1.2 Å, so the values are of a face that has rearranged, and may no longer end as it was cut."]}, "run_times": {"this_property": ["The learned potential PET-OMat, first guess at the structure, which DFT may not use (8 atoms): 9 s on 4 vCPUs (AMD EPYC).", "The learned potential PET-OMat, screening and relaxations of candidate slabs, 3 runs (at most 128 atoms): from 66 s (1 face) to 7.0 min (13 faces) on 16 vCPUs (AMD EPYC), summing to 11 min.", "r²SCAN relaxation in a fixed cell, 6 runs (cell with vacuum): from 21 s (32 atoms, 9 k-points, 2 steps) to 3.4 min (72 atoms, 8 k-points, 6 steps) on 16 vCPUs (Intel Xeon), summing to 7.8 min.", "r²SCAN single point, 8 runs: from 20 s (8 atoms, 80 k-points) to 2.3 min (32 atoms, 16 k-points, cell with vacuum) on 4 vCPUs (Intel Xeon), summing to 7.0 min.", "r²SCAN single point, 11 runs: from 23 s (48 atoms, 8 k-points, cell with vacuum) to 15 min (96 atoms, 30 k-points, cell with vacuum) on 16 vCPUs, summing to 28 min.", "r²SCAN single point with band energies, 3 runs (cell with vacuum): from 44 s (32 atoms, 16 k-points, bands at 28 k-points) to 7.5 min (72 atoms, 10 k-points, bands at 22 k-points) on 16 vCPUs (Intel Xeon), summing to 11 min.", "r²SCAN single point with band energies, 2 runs (8 atoms, bands at 1 k-point): 13 s (75 k-points) and 16 s (5×5×5 k-mesh) on 4 vCPUs (Intel Xeon).", "HSE06 single point with band energies (8 atoms, 5×5×5 k-mesh, bands at 2 k-points): 36 s on 16 vCPUs (AMD EPYC).", "HSE06 single point, 3 runs (cell with vacuum): from 73 s (24 atoms, 9 k-points) to 7.8 min (48 atoms, 6 k-points) on 16 vCPUs (Intel Xeon), summing to 12 min.", "Together these used 19 vCPU-hours.", "These runs were for 4 cuts of its faces together."]}}